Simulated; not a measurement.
{"material": "amorphous Nb₀.₇Ga₀.₃O₂.₂ on GaN", "family": "amorphous insulators on GaN and silicon carbide", "design": {"channel": "GaN", "host": "Nb", "guest": "Ga", "share": 0.3, "nitrogen": 0}, "what": "one periodic stack of amorphous Nb₀.₇Ga₀.₃O₂.₂ and GaN(0001), with two interfaces", "formula": "Ga130Nb24H18N120O84", "method": "Quenched from the melt with the learned potential PET-MAD, and partly relaxed in r²SCAN with the channel's inner planes held. The barriers use this stack's line-up, HSE06 edges for the channel, and dielectric-dependent PBE0 edges for the vibrating glass. The channel is two mirrored halves, whose backs are capped with hydrogen and face each other across a gap.", "check_against_measurements": {"summary": "Barriers for holes were compared with 18 photoemission values from three groups, mostly of simple oxides on GaN. A change of insulator within one group's values was 0.63 eV off, against 1.03 eV for predicting no change, but among the metal oxides alone it was hardly better than predicting no change. Barriers for electrons failed the same check (1.6 eV off, no better than no change), and oxynitrides, the interface's own dipole and the other properties are unchecked.", "properties": {"barrier for holes": {"bar": "missed, with an error in a change of 0.63 eV, where 0.5 was allowed and predicting no change gives 1.03", "least_change_taken_as_resolved": "0.65 eV"}}, "failed": {"barrier for electrons": "an error in a change of 1.63 eV, against a bar of 0.50 and 1.60 for predicting no change"}}, "known_limit": "Against 12 measured cases on GaN and SiC, ten of this method's conduction edges were within about 0.8 eV, as often high as low. MgO's was about 3 eV too low, and that of an oxide of Al and Ti 1.5 eV too high. So a change in the barrier for electrons between insulators was no better than predicting none.", "caveats": ["By our own rule, a cell is partly crystallised if its cations' strongest Bragg peak is over half a perfect crystal's. Glassy ones have 0.15 to 0.4 of it, and some lie between.", "The hybrid's gaps of these glasses can miss those of real films by about 2 eV either way. Silica's is 9.9 eV against a measured 8.9 (Afanas'ev and Stesmans, 2000), and MgO's barriers on GaN are 2.3 eV for holes and 0.1 for electrons, against a measured 1.2 and 2.8 (Supardan and colleagues, 2019)."], "quench_ps": 13.8, "partly_crystallised": false, "strongest_bragg_peak_of_the_cations": 0.309, "barriers_ev": {"electrons": 0.921, "holes": 1.594}, "r2scan_gap_at_one_k_point_ev": 2.402, "largest_force_left_ev_angstrom": 0.551, "structure_from_learned_potential": {"lattice_angstrom": [[9.567, 5.524, 0.0], [-9.567, 5.524, 0.0], [0.0, 0.0, 52.803]], "sites_fractional": [["Ga", 0.9922, 0.4917, 0.5317], ["Ga", 0.1668, 0.8408, 0.5335], ["Ga", 0.0007, 0.0041, 0.5294], ["Ga", 0.1678, 0.3369, 0.5296], ["Ga", 0.3346, 0.6656, 0.5309], ["Ga", 0.3376, 0.1754, 0.5315], ["Ga", 0.5017, 0.5026, 0.5277], ["Ga", 0.6681, 0.8363, 0.5298], ["Ga", 0.5023, 0.0049, 0.5293], ["Ga", 0.6655, 0.3356, 0.5316], ["Ga", 0.8344, 0.6655, 0.5338], ["Ga", 0.8365, 0.1703, 0.5338], ["N", 0.1638, 0.6675, 0.5223], ["N", 0.3325, 0.0034, 0.5198], ["N", 0.1692, 0.1702, 0.5187], ["N", 0.3343, 0.5034, 0.5177], ["N", 0.4989, 0.834, 0.5184], ["N", 0.5016, 0.3338, 0.5178], ["N", 0.6725, 0.6717, 0.5193], ["N", 0.8338, 0.0034, 0.5189], ["N", 0.6707, 0.1707, 0.5195], ["N", 0.8312, 0.5018, 0.519], ["N", 0.9998, 0.8338, 0.52], ["N", 0.9995, 0.3309, 0.5182], ["Ga", 0.1657, 0.6667, 0.4832], ["Ga", 0.3326, 0.0004, 0.4825], ["Ga", 0.1675, 0.1675, 0.4819], ["Ga", 0.333, 0.5004, 0.4813], ["Ga", 0.4999, 0.8332, 0.4818], ["Ga", 0.5004, 0.3323, 0.4816], ["Ga", 0.669, 0.668, 0.4822], ["Ga", 0.8335, 0.0016, 0.4821], ["Ga", 0.6687, 0.1682, 0.4825], ["Ga", 0.8326, 0.5002, 0.4825], ["Ga", 0.9995, 0.8324, 0.4827], ["Ga", 0.999, 0.3322, 0.482], ["N", 0.0, 0.5, 0.4701], ["N", 0.1667, 0.8333, 0.4701], ["N", 0.0, 0.0, 0.4701], ["N", 0.1667, 0.3333, 0.4701], ["N", 0.3333, 0.6667, 0.4701], ["N", 0.3333, 0.1667, 0.4701], ["N", 0.5, 0.5, 0.4701], ["N", 0.6667, 0.8333, 0.4701], ["N", 0.5, 0.0, 0.4701], ["N", 0.6667, 0.3333, 0.4701], ["N", 0.8333, 0.6667, 0.4701], ["N", 0.8333, 0.1667, 0.4701], ["Ga", 0.0, 0.5, 0.433], ["Ga", 0.1667, 0.8333, 0.433], ["Ga", 0.0, 0.0, 0.433], ["Ga", 0.1667, 0.3333, 0.433], ["Ga", 0.3333, 0.6667, 0.433], ["Ga", 0.3333, 0.1667, 0.433], ["Ga", 0.5, 0.5, 0.433], ["Ga", 0.6667, 0.8333, 0.433], ["Ga", 0.5, 0.0, 0.433], ["Ga", 0.6667, 0.3333, 0.433], ["Ga", 0.8333, 0.6667, 0.433], ["Ga", 0.8333, 0.1667, 0.433], ["N", 0.1667, 0.6667, 0.4209], ["N", 0.3333, 1.0, 0.4209], ["N", 0.1667, 0.1667, 0.4209], ["N", 0.3333, 0.5, 0.4209], ["N", 0.5, 0.8333, 0.4209], ["N", 0.5, 0.3333, 0.4209], ["N", 0.6667, 0.6667, 0.4209], ["N", 0.8333, 1.0, 0.4209], ["N", 0.6667, 0.1667, 0.4209], ["N", 0.8333, 0.5, 0.4209], ["N", 0.0, 0.8333, 0.4209], ["N", 1.0, 0.3333, 0.4209], ["Ga", 0.1667, 0.6667, 0.3838], ["Ga", 0.3333, 1.0, 0.3838], ["Ga", 0.1667, 0.1667, 0.3838], ["Ga", 0.3333, 0.5, 0.3838], ["Ga", 0.5, 0.8333, 0.3838], ["Ga", 0.5, 0.3333, 0.3838], ["Ga", 0.6667, 0.6667, 0.3838], ["Ga", 0.8333, 1.0, 0.3838], ["Ga", 0.6667, 0.1667, 0.3838], ["Ga", 0.8333, 0.5, 0.3838], ["Ga", 0.0, 0.8333, 0.3838], ["Ga", 1.0, 0.3333, 0.3838], ["N", 0.0, 0.5, 0.3717], ["N", 0.1667, 0.8333, 0.3717], ["N", 0.0, 0.0, 0.3717], ["N", 0.1667, 0.3333, 0.3717], ["N", 0.3333, 0.6667, 0.3717], ["N", 0.3333, 0.1667, 0.3717], ["N", 0.5, 0.5, 0.3717], ["N", 0.6667, 0.8333, 0.3717], ["N", 0.5, 0.0, 0.3717], ["N", 0.6667, 0.3333, 0.3717], ["N", 0.8333, 0.6667, 0.3717], ["N", 0.8333, 0.1667, 0.3717], ["Ga", 0.0, 0.5, 0.3346], ["Ga", 0.1667, 0.8333, 0.3346], ["Ga", 0.0, 0.0, 0.3346], ["Ga", 0.1667, 0.3333, 0.3346], ["Ga", 0.3333, 0.6667, 0.3346], ["Ga", 0.3333, 0.1667, 0.3346], ["Ga", 0.5, 0.5, 0.3346], ["Ga", 0.6667, 0.8333, 0.3346], ["Ga", 0.5, 0.0, 0.3346], ["Ga", 0.6667, 0.3333, 0.3346], ["Ga", 0.8333, 0.6667, 0.3346], ["Ga", 0.8333, 0.1667, 0.3346], ["N", 0.1667, 0.6667, 0.3225], ["N", 0.3333, 1.0, 0.3225], ["N", 0.1667, 0.1667, 0.3225], ["N", 0.3333, 0.5, 0.3225], ["N", 0.5, 0.8333, 0.3225], ["N", 0.5, 0.3333, 0.3225], ["N", 0.6667, 0.6667, 0.3225], ["N", 0.8333, 1.0, 0.3225], ["N", 0.6667, 0.1667, 0.3225], ["N", 0.8333, 0.5, 0.3225], ["N", 0.0, 0.8333, 0.3225], ["N", 1.0, 0.3333, 0.3225], ["H", 0.3333, 1.0, 0.3032], ["H", 0.1667, 0.1667, 0.3032], ["H", 0.3333, 0.5, 0.3032], ["H", 0.5, 0.8333, 0.3032], ["H", 0.6667, 0.6667, 0.3032], ["H", 0.6667, 0.1667, 0.3032], ["H", 0.8333, 0.5, 0.3032], ["H", 0.0, 0.8333, 0.3032], ["H", 1.0, 0.3333, 0.3032], ["Ga", 0.9956, 0.497, 0.9991], ["Ga", 0.1685, 0.8351, 0.9996], ["Ga", 0.0022, 0.0037, 0.0008], ["Ga", 0.1653, 0.3371, 0.0004], ["Ga", 0.3302, 0.6682, 0.9995], ["Ga", 0.3325, 0.1713, 0.0002], ["Ga", 0.4988, 0.5051, 0.9998], ["Ga", 0.6671, 0.8382, 0.0004], ["Ga", 0.4994, 0.0035, 0.0001], ["Ga", 0.6645, 0.3366, 0.0013], ["Ga", 0.8371, 0.6703, 0.0001], ["Ga", 0.8349, 0.1694, 0.0014], ["N", 0.1637, 0.6665, 0.0113], ["N", 0.3327, 0.0035, 0.0118], ["N", 0.1666, 0.1688, 0.0126], ["N", 0.3333, 0.5046, 0.0124], ["N", 0.4984, 0.8359, 0.0121], ["N", 0.4979, 0.3384, 0.0121], ["N", 0.6695, 0.6709, 0.0115], ["N", 0.8347, 0.0005, 0.0124], ["N", 0.6658, 0.1695, 0.0125], ["N", 0.8319, 0.5028, 0.0123], ["N", 0.0036, 0.8373, 0.0122], ["N", 0.9985, 0.3343, 0.013], ["Ga", 0.1662, 0.6663, 0.0486], ["Ga", 0.3332, 0.0004, 0.0489], ["Ga", 0.1668, 0.1671, 0.0493], ["Ga", 0.3334, 0.5007, 0.049], ["Ga", 0.4995, 0.8335, 0.049], ["Ga", 0.4996, 0.3342, 0.0492], ["Ga", 0.6673, 0.6671, 0.0488], ["Ga", 0.8337, 0.9998, 0.0494], ["Ga", 0.6664, 0.1668, 0.0493], ["Ga", 0.8337, 0.5006, 0.0491], ["Ga", 0.0009, 0.8339, 0.0491], ["Ga", 0.0001, 0.3338, 0.0494], ["N", 0.0, 0.5, 0.0613], ["N", 0.1667, 0.8333, 0.0613], ["N", 0.0, 0.0, 0.0613], ["N", 0.1667, 0.3333, 0.0613], ["N", 0.3333, 0.6667, 0.0613], ["N", 0.3333, 0.1667, 0.0613], ["N", 0.5, 0.5, 0.0613], ["N", 0.6667, 0.8333, 0.0613], ["N", 0.5, 0.0, 0.0613], ["N", 0.6667, 0.3333, 0.0613], ["N", 0.8333, 0.6667, 0.0613], ["N", 0.8333, 0.1667, 0.0613], ["Ga", 0.0, 0.5, 0.0984], ["Ga", 0.1667, 0.8333, 0.0984], ["Ga", 0.0, 0.0, 0.0984], ["Ga", 0.1667, 0.3333, 0.0984], ["Ga", 0.3333, 0.6667, 0.0984], ["Ga", 0.3333, 0.1667, 0.0984], ["Ga", 0.5, 0.5, 0.0984], ["Ga", 0.6667, 0.8333, 0.0984], ["Ga", 0.5, 0.0, 0.0984], ["Ga", 0.6667, 0.3333, 0.0984], ["Ga", 0.8333, 0.6667, 0.0984], ["Ga", 0.8333, 0.1667, 0.0984], ["N", 0.1667, 0.6667, 0.1105], ["N", 0.3333, 1.0, 0.1105], ["N", 0.1667, 0.1667, 0.1105], ["N", 0.3333, 0.5, 0.1105], ["N", 0.5, 0.8333, 0.1105], ["N", 0.5, 0.3333, 0.1105], ["N", 0.6667, 0.6667, 0.1105], ["N", 0.8333, 1.0, 0.1105], ["N", 0.6667, 0.1667, 0.1105], ["N", 0.8333, 0.5, 0.1105], ["N", 0.0, 0.8333, 0.1105], ["N", 1.0, 0.3333, 0.1105], ["Ga", 0.1667, 0.6667, 0.1476], ["Ga", 0.3333, 1.0, 0.1476], ["Ga", 0.1667, 0.1667, 0.1476], ["Ga", 0.3333, 0.5, 0.1476], ["Ga", 0.5, 0.8333, 0.1476], ["Ga", 0.5, 0.3333, 0.1476], ["Ga", 0.6667, 0.6667, 0.1476], ["Ga", 0.8333, 1.0, 0.1476], ["Ga", 0.6667, 0.1667, 0.1476], ["Ga", 0.8333, 0.5, 0.1476], ["Ga", 0.0, 0.8333, 0.1476], ["Ga", 1.0, 0.3333, 0.1476], ["N", 0.0, 0.5, 0.1597], ["N", 0.1667, 0.8333, 0.1597], ["N", 0.0, 0.0, 0.1597], ["N", 0.1667, 0.3333, 0.1597], ["N", 0.3333, 0.6667, 0.1597], ["N", 0.3333, 0.1667, 0.1597], ["N", 0.5, 0.5, 0.1597], ["N", 0.6667, 0.8333, 0.1597], ["N", 0.5, 0.0, 0.1597], ["N", 0.6667, 0.3333, 0.1597], ["N", 0.8333, 0.6667, 0.1597], ["N", 0.8333, 0.1667, 0.1597], ["Ga", 0.0, 0.5, 0.1967], ["Ga", 0.1667, 0.8333, 0.1967], ["Ga", 0.0, 0.0, 0.1967], ["Ga", 0.1667, 0.3333, 0.1967], ["Ga", 0.3333, 0.6667, 0.1967], ["Ga", 0.3333, 0.1667, 0.1967], ["Ga", 0.5, 0.5, 0.1967], ["Ga", 0.6667, 0.8333, 0.1967], ["Ga", 0.5, 0.0, 0.1967], ["Ga", 0.6667, 0.3333, 0.1967], ["Ga", 0.8333, 0.6667, 0.1967], ["Ga", 0.8333, 0.1667, 0.1967], ["N", 0.1667, 0.6667, 0.2089], ["N", 0.3333, 1.0, 0.2089], ["N", 0.1667, 0.1667, 0.2089], ["N", 0.3333, 0.5, 0.2089], ["N", 0.5, 0.8333, 0.2089], ["N", 0.5, 0.3333, 0.2089], ["N", 0.6667, 0.6667, 0.2089], ["N", 0.8333, 1.0, 0.2089], ["N", 0.6667, 0.1667, 0.2089], ["N", 0.8333, 0.5, 0.2089], ["N", 0.0, 0.8333, 0.2089], ["N", 1.0, 0.3333, 0.2089], ["H", 0.3333, 1.0, 0.2282], ["H", 0.1667, 0.1667, 0.2282], ["H", 0.3333, 0.5, 0.2282], ["H", 0.5, 0.8333, 0.2282], ["H", 0.6667, 0.6667, 0.2282], ["H", 0.6667, 0.1667, 0.2282], ["H", 0.8333, 0.5, 0.2282], ["H", 0.0, 0.8333, 0.2282], ["H", 1.0, 0.3333, 0.2282], ["O", 0.8187, 0.1367, 0.5686], ["O", 0.5042, 0.9918, 0.5642], ["O", 0.9959, 0.6777, 0.8009], ["Nb", 0.4841, 0.1391, 0.8714], ["O", 0.2986, 0.5974, 0.6292], ["Nb", 0.689, 0.4588, 0.9006], ["O", 0.8786, 0.7053, 0.9655], ["O", 0.8206, 0.6507, 0.6437], ["Ga", 0.8214, 0.3969, 0.9474], ["O", 0.0229, 0.8166, 0.7493], ["O", 0.179, 0.848, 0.9637], ["O", 0.6486, 0.8451, 0.9648], ["Nb", 0.6714, 0.0565, 0.9426], ["O", 0.4922, 0.0133, 0.9648], ["Ga", 0.8435, 0.9858, 0.5817], ["O", 0.5768, 0.8439, 0.6145], ["Ga", 0.0983, 0.806, 0.7784], ["O", 0.2816, 0.9273, 0.7854], ["Nb", 0.0171, 0.841, 0.7145], ["O", 0.8507, 0.6466, 0.5681], ["Nb", 0.5356, 0.1632, 0.6367], ["O", 0.7245, 0.8899, 0.6619], ["O", 0.6497, 0.3157, 0.8761], ["O", 0.5024, 0.4867, 0.5614], ["O", 0.8194, 0.4419, 0.6072], ["O", 0.9739, 0.4704, 0.9656], ["O", 0.991, 0.051, 0.6589], ["Nb", 0.0639, 0.1723, 0.6324], ["O", 0.1731, 0.3791, 0.5632], ["O", 0.2124, 0.8946, 0.708], ["O", 0.1612, 0.9377, 0.9221], ["O", 0.2662, 0.5374, 0.6907], ["O", 0.9092, 0.3992, 0.5611], ["O", 0.7892, 0.0693, 0.7055], ["Nb", 0.9818, 0.6747, 0.6581], ["Nb", 0.314, 0.9544, 0.8209], ["Nb", 0.319, 0.9042, 0.9363], ["O", 0.1298, 0.8524, 0.6606], ["O", 0.4842, 0.8789, 0.9276], ["O", 0.8362, 0.8278, 0.6003], ["Ga", 0.1695, 0.0482, 0.5804], ["O", 0.7165, 0.619, 0.886], ["O", 0.6315, 0.3096, 0.5668], ["O", 0.2952, 0.9444, 0.8722], ["O", 0.1637, 0.3342, 0.9668], ["O", 0.1695, 0.3277, 0.6539], ["Nb", 0.3249, 0.9305, 0.6794], ["Nb", 0.1952, 0.4661, 0.5938], ["O", 0.5047, 0.5469, 0.9652], ["Ga", 0.1651, 0.7622, 0.5946], ["O", 0.8725, 0.065, 0.6149], ["Nb", 0.7206, 0.0143, 0.6387], ["O", 0.5584, 0.0196, 0.8819], ["O", 0.4033, 0.7355, 0.8758], ["Ga", 0.404, 0.7915, 0.6344], ["Ga", 0.0085, 0.7335, 0.8333], ["O", 0.1374, 0.5924, 0.5852], ["O", 0.0307, 0.9735, 0.8775], ["Nb", 0.4986, 0.6905, 0.9485], ["O", 0.8451, 0.5109, 0.9199], ["O", 0.0242, 0.7222, 0.6161], ["Nb", 0.2454, 0.7622, 0.8745], ["Nb", 0.8527, 0.821, 0.8773], ["O", 0.7344, 0.9896, 0.9165], ["Nb", 0.4736, 0.385, 0.5903], ["O", 0.6698, 0.8556, 0.5654], ["Nb", 0.7752, 0.3028, 0.5858], ["O", 0.0072, 0.0233, 0.5645], ["O", 0.3137, 0.8044, 0.8335], ["O", 0.0309, 0.5296, 0.6588], ["O", 0.7635, 0.3133, 0.7112], ["O", 0.4712, 0.1241, 0.8357], ["O", 0.3348, 0.4089, 0.6041], ["O", 0.0255, 0.0109, 0.9642], ["O", 0.5393, 0.3846, 0.9221], ["O", 0.3343, 0.1919, 0.9647], ["Ga", 0.1785, 0.2041, 0.9504], ["O", 0.3145, 0.7662, 0.6658], ["O", 0.718, 0.8733, 0.8712], ["O", 0.6528, 0.3431, 0.9662], ["O", 0.1439, 0.9275, 0.8292], ["O", 0.3271, 0.1936, 0.5664], ["O", 0.1588, 0.1932, 0.9175], ["O", 0.3498, 0.8501, 0.6053], ["O", 0.3425, 0.6865, 0.964], ["O", 0.3815, 0.6801, 0.5661], ["O", 0.475, 0.2405, 0.6125], ["O", 0.5307, 0.9806, 0.6481], ["O", 0.7124, 0.2283, 0.9292], ["O", 0.6295, 0.5285, 0.6059], ["Nb", 0.1935, 0.5095, 0.6612], ["Nb", 0.9942, 0.8523, 0.9443], ["O", 0.8057, 0.1325, 0.9674], ["O", 0.6703, 0.1453, 0.6128], ["O", 0.5385, 0.6935, 0.9141], ["O", 0.2313, 0.7579, 0.911], ["O", 0.9524, 0.6776, 0.6943], ["Nb", 0.5029, 0.8484, 0.5815], ["Ga", 0.1852, 0.0801, 0.8973], ["Ga", 0.4943, 0.2439, 0.9455], ["O", 0.8106, 0.1674, 0.6598], ["O", 0.5016, 0.0427, 0.6972], ["O", 0.1696, 0.8831, 0.5692], ["O", 0.0488, 0.0196, 0.7049], ["O", 0.8667, 0.7505, 0.8467], ["O", 0.364, 0.0751, 0.6559], ["Nb", 0.5754, 0.8632, 0.8932], ["O", 0.8192, 0.8096, 0.7063], ["O", 0.8831, 0.8226, 0.917], ["O", 0.646, 0.2712, 0.6622], ["O", 0.0683, 0.6619, 0.8596], ["Nb", 0.8288, 0.6622, 0.6038], ["Nb", 0.6972, 0.1751, 0.6913], ["Nb", 0.8657, 0.9727, 0.69], ["O", 0.4236, 0.0875, 0.9235], ["O", 0.1533, 0.1043, 0.6124], ["O", 0.3534, 0.1878, 0.8805], ["O", 0.0495, 0.327, 0.6117]]}, "structure_after_r2scan": {"lattice_angstrom": [[9.567, 5.524, 0.0], [-9.567, 5.524, 0.0], [0.0, 0.0, 52.803]], "sites_fractional": [["Ga", 0.9909, 0.4882, 0.532], ["Ga", 0.1674, 0.8376, 0.5334], ["Ga", 0.0019, 0.0026, 0.5297], ["Ga", 0.1688, 0.335, 0.53], ["Ga", 0.3354, 0.6638, 0.531], ["Ga", 0.3378, 0.1727, 0.5317], ["Ga", 0.5025, 0.5006, 0.5282], ["Ga", 0.6696, 0.8353, 0.5299], ["Ga", 0.503, 0.003, 0.5298], ["Ga", 0.6657, 0.3336, 0.5321], ["Ga", 0.8365, 0.6645, 0.5336], ["Ga", 0.838, 0.1703, 0.5343], ["N", 0.1637, 0.6646, 0.5225], ["N", 0.3334, 0.0013, 0.5199], ["N", 0.1702, 0.1687, 0.5188], ["N", 0.3351, 0.5015, 0.518], ["N", 0.4999, 0.8326, 0.5186], ["N", 0.5018, 0.3317, 0.518], ["N", 0.6733, 0.6699, 0.5195], ["N", 0.8353, 0.0028, 0.5191], ["N", 0.6711, 0.1691, 0.5198], ["N", 0.8312, 0.4998, 0.5192], ["N", 0.0012, 0.8328, 0.52], ["N", 0.0014, 0.3299, 0.5183], ["Ga", 0.1655, 0.6662, 0.4833], ["Ga", 0.3329, 0.0003, 0.4826], ["Ga", 0.1676, 0.1674, 0.482], ["Ga", 0.333, 0.5, 0.4815], ["Ga", 0.5001, 0.8332, 0.4818], ["Ga", 0.5004, 0.3321, 0.4817], ["Ga", 0.669, 0.6677, 0.4823], ["Ga", 0.8338, 0.0017, 0.4823], ["Ga", 0.6687, 0.168, 0.4827], ["Ga", 0.8324, 0.4999, 0.4826], ["Ga", 0.9997, 0.8324, 0.4827], ["Ga", 0.9994, 0.332, 0.4821], ["N", 0.0, 0.5, 0.4701], ["N", 0.1667, 0.8333, 0.4701], ["N", 0.0, 0.0, 0.4701], ["N", 0.1667, 0.3333, 0.4701], ["N", 0.3333, 0.6667, 0.4701], ["N", 0.3333, 0.1667, 0.4701], ["N", 0.5, 0.5, 0.4701], ["N", 0.6667, 0.8333, 0.4701], ["N", 0.5, 0.0, 0.4701], ["N", 0.6667, 0.3333, 0.4701], ["N", 0.8333, 0.6667, 0.4701], ["N", 0.8333, 0.1667, 0.4701], ["Ga", 0.0, 0.5, 0.433], ["Ga", 0.1667, 0.8333, 0.433], ["Ga", 0.0, 0.0, 0.433], ["Ga", 0.1667, 0.3333, 0.433], ["Ga", 0.3333, 0.6667, 0.433], ["Ga", 0.3333, 0.1667, 0.433], ["Ga", 0.5, 0.5, 0.433], ["Ga", 0.6667, 0.8333, 0.433], ["Ga", 0.5, 0.0, 0.433], ["Ga", 0.6667, 0.3333, 0.433], ["Ga", 0.8333, 0.6667, 0.433], ["Ga", 0.8333, 0.1667, 0.433], ["N", 0.1667, 0.6667, 0.4209], ["N", 0.3333, 1.0, 0.4209], ["N", 0.1667, 0.1667, 0.4209], ["N", 0.3333, 0.5, 0.4209], ["N", 0.5, 0.8333, 0.4209], ["N", 0.5, 0.3333, 0.4209], ["N", 0.6667, 0.6667, 0.4209], ["N", 0.8333, 1.0, 0.4209], ["N", 0.6667, 0.1667, 0.4209], ["N", 0.8333, 0.5, 0.4209], ["N", 0.0, 0.8333, 0.4209], ["N", 1.0, 0.3333, 0.4209], ["Ga", 0.1667, 0.6667, 0.3838], ["Ga", 0.3333, 1.0, 0.3838], ["Ga", 0.1667, 0.1667, 0.3838], ["Ga", 0.3333, 0.5, 0.3838], ["Ga", 0.5, 0.8333, 0.3838], ["Ga", 0.5, 0.3333, 0.3838], ["Ga", 0.6667, 0.6667, 0.3838], ["Ga", 0.8333, 1.0, 0.3838], ["Ga", 0.6667, 0.1667, 0.3838], ["Ga", 0.8333, 0.5, 0.3838], ["Ga", 0.0, 0.8333, 0.3838], ["Ga", 1.0, 0.3333, 0.3838], ["N", 0.0, 0.5, 0.3717], ["N", 0.1667, 0.8333, 0.3717], ["N", 0.0, 0.0, 0.3717], ["N", 0.1667, 0.3333, 0.3717], ["N", 0.3333, 0.6667, 0.3717], ["N", 0.3333, 0.1667, 0.3717], ["N", 0.5, 0.5, 0.3717], ["N", 0.6667, 0.8333, 0.3717], ["N", 0.5, 0.0, 0.3717], ["N", 0.6667, 0.3333, 0.3717], ["N", 0.8333, 0.6667, 0.3717], ["N", 0.8333, 0.1667, 0.3717], ["Ga", 0.0, 0.5, 0.3346], ["Ga", 0.1667, 0.8333, 0.3346], ["Ga", 0.0, 0.0, 0.3346], ["Ga", 0.1667, 0.3333, 0.3346], ["Ga", 0.3333, 0.6667, 0.3346], ["Ga", 0.3333, 0.1667, 0.3346], ["Ga", 0.5, 0.5, 0.3346], ["Ga", 0.6667, 0.8333, 0.3346], ["Ga", 0.5, 0.0, 0.3346], ["Ga", 0.6667, 0.3333, 0.3346], ["Ga", 0.8333, 0.6667, 0.3346], ["Ga", 0.8333, 0.1667, 0.3346], ["N", 0.1667, 0.6667, 0.3225], ["N", 0.3333, 1.0, 0.3225], ["N", 0.1667, 0.1667, 0.3225], ["N", 0.3333, 0.5, 0.3225], ["N", 0.5, 0.8333, 0.3225], ["N", 0.5, 0.3333, 0.3225], ["N", 0.6667, 0.6667, 0.3225], ["N", 0.8333, 1.0, 0.3225], ["N", 0.6667, 0.1667, 0.3225], ["N", 0.8333, 0.5, 0.3225], ["N", 0.0, 0.8333, 0.3225], ["N", 1.0, 0.3333, 0.3225], ["H", 0.3333, 1.0, 0.3032], ["H", 0.1667, 0.1667, 0.3032], ["H", 0.3333, 0.5, 0.3032], ["H", 0.5, 0.8333, 0.3032], ["H", 0.6667, 0.6667, 0.3032], ["H", 0.6667, 0.1667, 0.3032], ["H", 0.8333, 0.5, 0.3032], ["H", 0.0, 0.8333, 0.3032], ["H", 1.0, 0.3333, 0.3032], ["Ga", 0.9941, 0.4957, 0.9985], ["Ga", 0.1676, 0.8356, 0.0002], ["Ga", 0.002, 0.0017, 0.0018], ["Ga", 0.1662, 0.3344, 0.9985], ["Ga", 0.329, 0.6702, 0.9992], ["Ga", 0.3333, 0.17, 0.0008], ["Ga", 0.4984, 0.5052, 0.9997], ["Ga", 0.667, 0.8377, 0.0005], ["Ga", 0.5006, 0.0052, 0.0001], ["Ga", 0.6645, 0.3366, 0.0014], ["Ga", 0.8386, 0.6719, 0.9995], ["Ga", 0.835, 0.169, 0.001], ["N", 0.162, 0.6651, 0.0112], ["N", 0.3338, 0.0026, 0.0123], ["N", 0.1676, 0.1694, 0.0128], ["N", 0.3313, 0.5047, 0.0115], ["N", 0.4983, 0.8359, 0.0118], ["N", 0.4983, 0.3393, 0.0123], ["N", 0.6697, 0.6709, 0.0112], ["N", 0.8338, 0.0004, 0.0125], ["N", 0.6674, 0.1697, 0.0127], ["N", 0.8323, 0.5037, 0.0121], ["N", 0.0029, 0.8357, 0.0129], ["N", 0.0012, 0.3341, 0.0121], ["Ga", 0.1657, 0.6659, 0.0486], ["Ga", 0.3334, 0.0003, 0.0492], ["Ga", 0.1671, 0.1677, 0.0493], ["Ga", 0.3325, 0.5004, 0.0486], ["Ga", 0.4993, 0.8336, 0.0489], ["Ga", 0.4997, 0.3344, 0.0492], ["Ga", 0.6675, 0.6671, 0.0487], ["Ga", 0.8334, 0.0001, 0.0494], ["Ga", 0.6667, 0.1668, 0.0493], ["Ga", 0.8338, 0.5009, 0.0489], ["Ga", 0.0005, 0.8334, 0.0494], ["Ga", 0.0008, 0.3338, 0.0488], ["N", 0.0, 0.5, 0.0613], ["N", 0.1667, 0.8333, 0.0613], ["N", 0.0, 0.0, 0.0613], ["N", 0.1667, 0.3333, 0.0613], ["N", 0.3333, 0.6667, 0.0613], ["N", 0.3333, 0.1667, 0.0613], ["N", 0.5, 0.5, 0.0613], ["N", 0.6667, 0.8333, 0.0613], ["N", 0.5, 0.0, 0.0613], ["N", 0.6667, 0.3333, 0.0613], ["N", 0.8333, 0.6667, 0.0613], ["N", 0.8333, 0.1667, 0.0613], ["Ga", 0.0, 0.5, 0.0984], ["Ga", 0.1667, 0.8333, 0.0984], ["Ga", 0.0, 0.0, 0.0984], ["Ga", 0.1667, 0.3333, 0.0984], ["Ga", 0.3333, 0.6667, 0.0984], ["Ga", 0.3333, 0.1667, 0.0984], ["Ga", 0.5, 0.5, 0.0984], ["Ga", 0.6667, 0.8333, 0.0984], ["Ga", 0.5, 0.0, 0.0984], ["Ga", 0.6667, 0.3333, 0.0984], ["Ga", 0.8333, 0.6667, 0.0984], ["Ga", 0.8333, 0.1667, 0.0984], ["N", 0.1667, 0.6667, 0.1105], ["N", 0.3333, 1.0, 0.1105], ["N", 0.1667, 0.1667, 0.1105], ["N", 0.3333, 0.5, 0.1105], ["N", 0.5, 0.8333, 0.1105], ["N", 0.5, 0.3333, 0.1105], ["N", 0.6667, 0.6667, 0.1105], ["N", 0.8333, 1.0, 0.1105], ["N", 0.6667, 0.1667, 0.1105], ["N", 0.8333, 0.5, 0.1105], ["N", 0.0, 0.8333, 0.1105], ["N", 1.0, 0.3333, 0.1105], ["Ga", 0.1667, 0.6667, 0.1476], ["Ga", 0.3333, 1.0, 0.1476], ["Ga", 0.1667, 0.1667, 0.1476], ["Ga", 0.3333, 0.5, 0.1476], ["Ga", 0.5, 0.8333, 0.1476], ["Ga", 0.5, 0.3333, 0.1476], ["Ga", 0.6667, 0.6667, 0.1476], ["Ga", 0.8333, 1.0, 0.1476], ["Ga", 0.6667, 0.1667, 0.1476], ["Ga", 0.8333, 0.5, 0.1476], ["Ga", 0.0, 0.8333, 0.1476], ["Ga", 1.0, 0.3333, 0.1476], ["N", 0.0, 0.5, 0.1597], ["N", 0.1667, 0.8333, 0.1597], ["N", 0.0, 0.0, 0.1597], ["N", 0.1667, 0.3333, 0.1597], ["N", 0.3333, 0.6667, 0.1597], ["N", 0.3333, 0.1667, 0.1597], ["N", 0.5, 0.5, 0.1597], ["N", 0.6667, 0.8333, 0.1597], ["N", 0.5, 0.0, 0.1597], ["N", 0.6667, 0.3333, 0.1597], ["N", 0.8333, 0.6667, 0.1597], ["N", 0.8333, 0.1667, 0.1597], ["Ga", 0.0, 0.5, 0.1967], ["Ga", 0.1667, 0.8333, 0.1967], ["Ga", 0.0, 0.0, 0.1967], ["Ga", 0.1667, 0.3333, 0.1967], ["Ga", 0.3333, 0.6667, 0.1967], ["Ga", 0.3333, 0.1667, 0.1967], ["Ga", 0.5, 0.5, 0.1967], ["Ga", 0.6667, 0.8333, 0.1967], ["Ga", 0.5, 0.0, 0.1967], ["Ga", 0.6667, 0.3333, 0.1967], ["Ga", 0.8333, 0.6667, 0.1967], ["Ga", 0.8333, 0.1667, 0.1967], ["N", 0.1667, 0.6667, 0.2089], ["N", 0.3333, 1.0, 0.2089], ["N", 0.1667, 0.1667, 0.2089], ["N", 0.3333, 0.5, 0.2089], ["N", 0.5, 0.8333, 0.2089], ["N", 0.5, 0.3333, 0.2089], ["N", 0.6667, 0.6667, 0.2089], ["N", 0.8333, 1.0, 0.2089], ["N", 0.6667, 0.1667, 0.2089], ["N", 0.8333, 0.5, 0.2089], ["N", 0.0, 0.8333, 0.2089], ["N", 1.0, 0.3333, 0.2089], ["H", 0.3333, 1.0, 0.2282], ["H", 0.1667, 0.1667, 0.2282], ["H", 0.3333, 0.5, 0.2282], ["H", 0.5, 0.8333, 0.2282], ["H", 0.6667, 0.6667, 0.2282], ["H", 0.6667, 0.1667, 0.2282], ["H", 0.8333, 0.5, 0.2282], ["H", 0.0, 0.8333, 0.2282], ["H", 1.0, 0.3333, 0.2282], ["O", 0.8197, 0.1289, 0.5689], ["O", 0.5073, 0.988, 0.5647], ["O", 0.9629, 0.6273, 0.8018], ["Nb", 0.4704, 0.1116, 0.8678], ["O", 0.307, 0.5892, 0.6295], ["Nb", 0.6651, 0.4208, 0.9006], ["O", 0.879, 0.7079, 0.9651], ["O", 0.8158, 0.6286, 0.6432], ["Ga", 0.8097, 0.3805, 0.9476], ["O", 0.9853, 0.7601, 0.7481], ["O", 0.1765, 0.8414, 0.9649], ["O", 0.6468, 0.848, 0.9646], ["Nb", 0.6729, 0.0432, 0.9429], ["O", 0.498, 0.0204, 0.9648], ["Ga", 0.8452, 0.9794, 0.5821], ["O", 0.5793, 0.839, 0.614], ["Ga", 0.0579, 0.7439, 0.7773], ["O", 0.2431, 0.8609, 0.7833], ["Nb", 0.9941, 0.7983, 0.7135], ["O", 0.8564, 0.6454, 0.5679], ["Nb", 0.5302, 0.146, 0.638], ["O", 0.7107, 0.8633, 0.6597], ["O", 0.6271, 0.2909, 0.8729], ["O", 0.4987, 0.4776, 0.5616], ["O", 0.8251, 0.4336, 0.6067], ["O", 0.9664, 0.4619, 0.9651], ["O", 0.9744, 0.0338, 0.659], ["Nb", 0.0675, 0.1573, 0.6335], ["O", 0.1713, 0.3641, 0.5641], ["O", 0.1926, 0.8665, 0.7096], ["O", 0.121, 0.8428, 0.9197], ["O", 0.2592, 0.5326, 0.6893], ["O", 0.9006, 0.3849, 0.5603], ["O", 0.7518, 0.0146, 0.7059], ["Nb", 0.9772, 0.6562, 0.6575], ["Nb", 0.291, 0.9066, 0.8179], ["Nb", 0.2954, 0.8495, 0.937], ["O", 0.1017, 0.8426, 0.664], ["O", 0.4879, 0.8703, 0.9275], ["O", 0.8354, 0.8206, 0.6009], ["Ga", 0.1704, 0.0374, 0.5809], ["O", 0.6904, 0.5876, 0.8896], ["O", 0.6284, 0.3071, 0.5672], ["O", 0.2815, 0.9075, 0.8755], ["O", 0.1718, 0.3194, 0.9645], ["O", 0.1726, 0.3085, 0.6557], ["Nb", 0.3017, 0.9114, 0.6798], ["Nb", 0.2001, 0.4554, 0.5944], ["O", 0.4986, 0.5531, 0.9656], ["Ga", 0.1657, 0.7497, 0.5945], ["O", 0.8794, 0.0624, 0.6148], ["Nb", 0.7259, 0.0045, 0.6387], ["O", 0.5548, 0.0051, 0.88], ["O", 0.4126, 0.7238, 0.8747], ["Ga", 0.4047, 0.783, 0.6351], ["Ga", 0.9884, 0.6852, 0.8344], ["O", 0.1358, 0.5778, 0.5862], ["O", 0.0217, 0.923, 0.8774], ["Nb", 0.4964, 0.6937, 0.9477], ["O", 0.8281, 0.4781, 0.9182], ["O", 0.0275, 0.7178, 0.6162], ["Nb", 0.2395, 0.7254, 0.8747], ["Nb", 0.8386, 0.7829, 0.8786], ["O", 0.7378, 0.989, 0.9156], ["Nb", 0.4775, 0.3736, 0.5901], ["O", 0.6712, 0.8497, 0.5655], ["Nb", 0.7695, 0.291, 0.5862], ["O", 0.0084, 0.0141, 0.565], ["O", 0.3023, 0.7705, 0.834], ["O", 0.0282, 0.512, 0.6559], ["O", 0.7436, 0.2662, 0.7147], ["O", 0.442, 0.0811, 0.8328], ["O", 0.3386, 0.3963, 0.6046], ["O", 0.0234, 0.0034, 0.9667], ["O", 0.519, 0.3327, 0.9225], ["O", 0.3383, 0.1784, 0.9657], ["Ga", 0.1797, 0.1768, 0.951], ["O", 0.2931, 0.7555, 0.6641], ["O", 0.7179, 0.8532, 0.8713], ["O", 0.6479, 0.3312, 0.9667], ["O", 0.1249, 0.8775, 0.8293], ["O", 0.3274, 0.1836, 0.5668], ["O", 0.1216, 0.0779, 0.9224], ["O", 0.3498, 0.8388, 0.6055], ["O", 0.3387, 0.7017, 0.963], ["O", 0.3799, 0.6736, 0.5661], ["O", 0.4839, 0.2345, 0.6131], ["O", 0.5311, 0.9663, 0.6484], ["O", 0.6827, 0.2052, 0.9295], ["O", 0.6342, 0.5209, 0.6049], ["Nb", 0.1895, 0.4912, 0.6598], ["Nb", 0.9899, 0.8527, 0.9427], ["O", 0.811, 0.137, 0.9668], ["O", 0.6739, 0.1383, 0.6139], ["O", 0.5438, 0.6883, 0.9145], ["O", 0.2337, 0.7047, 0.9113], ["O", 0.941, 0.6358, 0.6937], ["Nb", 0.5035, 0.8418, 0.5816], ["Ga", 0.184, 0.0102, 0.8969], ["Ga", 0.4901, 0.1921, 0.9468], ["O", 0.8, 0.1463, 0.6621], ["O", 0.4761, 0.0152, 0.6977], ["O", 0.1716, 0.8732, 0.5693], ["O", 0.0193, 0.9806, 0.706], ["O", 0.846, 0.6933, 0.8497], ["O", 0.3521, 0.0537, 0.6549], ["Nb", 0.5787, 0.8547, 0.8922], ["O", 0.797, 0.7618, 0.702], ["O", 0.8609, 0.8076, 0.9178], ["O", 0.6323, 0.2463, 0.6646], ["O", 0.0635, 0.6244, 0.8598], ["Nb", 0.8315, 0.6563, 0.6036], ["Nb", 0.6755, 0.1359, 0.6931], ["Nb", 0.8425, 0.9332, 0.6895], ["O", 0.3736, 0.032, 0.9249], ["O", 0.1538, 0.0855, 0.6134], ["O", 0.3377, 0.1511, 0.8797], ["O", 0.0612, 0.3212, 0.614]]}, "definitions": "The barrier for holes is the channel's valence edge less the insulator's, and that for electrons is the insulator's conduction edge less the channel's. By our own rule, the glass's valence edge passes over one filled level for every 20 anions, which in oxides usually puts it 0.2 to 0.7 eV under the highest, and with nitrogen can put it further. Its conduction edge passes over up to as many empty levels that are spread over fewer than ten atoms.", "run_times": ["r²SCAN and HSE06 on the channel's crystal (4 atoms): 11 s on 16 vCPUs (Intel Xeon).", "melt, quench and vibrations of the glass with PET-MAD, 6 runs (96 atoms): 2,056 to 3,158 s each on 4 vCPUs (AMD EPYC).", "r²SCAN relaxation of the glass in the DFT code, 6 runs (96 atoms): 209 to 588 s each on 16 vCPUs (AMD EPYC, Intel Xeon).", "levels of the glass in the DFT code, once with HSE06 and twice with dielectric-dependent PBE0, 6 runs (96 atoms): 271 to 577 s each on 16 vCPUs (AMD EPYC, Intel Xeon).", "melt and quench of the insulator on the channel with PET-MAD, 10 runs (286 atoms): 802 to 1,728 s each on 16 vCPUs (AMD EPYC, Intel Xeon).", "r²SCAN relaxation of the stack in the DFT code, 10 runs (376 atoms): 570 to 1,506 s each on 16 vCPUs (Intel Xeon)."]}